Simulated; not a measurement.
{"formula": "C20H18N4", "space_group": "P-1", "property": "effective masses", "method": {"name": "r²SCAN+rVV10 without spin–orbit coupling or phonons, as the bare bands' conductivity masses, averaged over each edge's carriers at 300 K", "program": "The DFT code and BoltzTraP2 26.3.1"}, "notes": ["A carrier's mass is the harmonic mean over directions.", "The distance to the next band is the least at one k-point, among the states within 0.1 eV of the edge.", "A density-of-states mass gives the effective density of states at 300 K, and can lie under the conductivity mass where a band isn't parabolic.", "Coordinates of k are in the reciprocal axes of the conventional cell.", "The remaining notes are on the crystal's structure and ground state.", "In a crystal of molecules, the gap in r²SCAN+rVV10 was typically 35 to 45% narrower than by G₀W₀ in our tests."], "values": {"electron_mass_mₑ": 3.8, "electron_masses_by_direction_mₑ": {"at 4° from the normal to the bc plane": 2.2, "at 3° from b": 3.6, "at 4° from c": 22}, "electron_density_of_states_mass_mₑ": 4.0, "effective_density_of_conduction_states_at_300_K_per_cm3": 2e+20, "conduction_bottom_at": "zone-boundary point k = (0.5, −0.5, 0.5)", "distance_to_the_next_conduction_band_eV": 0.16, "hole_mass_mₑ": 6.0, "hole_masses_by_direction_mₑ": {"at 12° from the normal to the bc plane": 3.0, "at 19° from b": 8.2, "at 10° from c": 20}, "hole_density_of_states_mass_mₑ": 5.1, "effective_density_of_valence_states_at_300_K_per_cm3": 2.9e+20, "valence_top_at": "zone-boundary point k = (0.5, 0, 0)", "distance_to_the_next_valence_band_eV": 1.17}, "structure": {"cell": {"a": 5.779, "b": 8.082, "c": 8.648, "alpha": 95.09, "beta": 89.78, "gamma": 105.38}, "sites": [["C", "2i", -0.0059, 0.1906, 0.1258], ["C", "2i", 0.0517, 0.5296, 0.7878], ["C", "2i", 0.0374, 0.6423, 0.2993], ["C", "2i", 0.077, 0.3466, 0.2142], ["C", "2i", 0.1262, 0.2415, 0.6905], ["C", "2i", 0.2626, 0.5732, 0.878], ["C", "2i", 0.3316, 0.7339, 0.9623], ["C", "2i", 0.3636, 0.8401, 0.4313], ["C", "2i", 0.4078, 0.9871, 0.3496], ["C", "2i", 0.4599, 0.8553, 0.5815], ["H", "2i", 0.0624, 0.133, 0.6034], ["H", "2i", 0.0937, 0.0937, 0.123], ["H", "2i", 0.1404, 0.1899, 0.8018], ["H", "2i", 0.2399, 0.3742, 0.2842], ["H", "2i", 0.3068, 0.3135, 0.6616], ["H", "2i", 0.3728, 0.4843, 0.8838], ["H", "2i", 0.3426, 0.9754, 0.2305], ["H", "2i", 0.427, 0.7412, 0.644], ["H", "2i", 0.4951, 0.7709, 0.0335], ["N", "2i", 0.2067, 0.8509, 0.9627], ["N", "2i", 0.2478, 0.6769, 0.3614]], "relaxed_in": "r²SCAN+rVV10", "starting_structure": "a measured one from the Crystallography Open Database"}, "ground_state": {"method": "r²SCAN+rVV10", "program": "dft", "energy_above_hull_meV_per_atom": 205, "magnetic_order": "none"}, "notes_on_the_results": {"on_the_method": {"known_error": "We have no test on crystals of molecules or on bands as narrow as its electrons' and holes', whose masses depend strongly on the functional, and whose real carriers often hop as small polarons."}}, "run_times": {"this_property": ["r²SCAN+rVV10 single point with band energies, 5 runs (42 atoms, 24 k-points): from 9 s (bands at 82 k-points) to 18 s (bands at 320 k-points) on 16 vCPUs (AMD EPYC), summing to 62 s.", "BoltzTraP2, band interpolation and Boltzmann transport (42 atoms, 3 bands, 379 irreducible k-points): 5 s on 4 vCPUs (AMD EPYC).", "Together these used 17 vCPU-minutes."]}}